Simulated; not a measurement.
{"formula": "Ni2MnPtO8", "space_group": "P2/m", "property": "phonon spectrum", "method": {"name": "harmonic phonons by finite displacements in r²SCAN+U", "program": "The DFT code for the forces and phonopy 4.13 for the interpolation, with our own scripts for the force constants and sums", "known_error": "In our tests on crystals that r²SCAN makes magnetic metals, the highest optical frequency at Γ, without any longitudinal shift, was typically 4% from the measured one and at worst 19% (12 crystals), but it gave a stable ferromagnet (hcp Co) a large imaginary mode in two programs."}, "notes": ["The force constants are from frozen waves at 8 distinct wavevectors, on a superlattice that is at least 8 Å across.", "The electrons are smeared by 0.15 eV, which weakens any anomaly that comes from the Fermi surface.", "On a superlattice under 10 Å across the displacements may be off by 5% or more, since it has few of the long waves on which they rest.", "The sums over the modes are given whether or not the crystal survives to each temperature, and leave out anharmonicity, thermal expansion, the electrons' part and the spins' part.", "The forces are those of its calculated ferrimagnetic order at 0 K.", "The k-points can move a metal's low modes far: in our tests a denser mesh raised one by half in one metal, and made a large imaginary one real in another.", "An instability that the Fermi surface causes between the calculated wavevectors could be missed, as could a weak one to a uniform strain.", "The Debye temperature is that of a Debye spectrum with the same mean frequency, and can lie far from the usual one, which rests on the sound waves.", "The dispersion's lines are in the reciprocal axes of the conventional cell, and run from Γ up to the wave that doubles the primitive cell. A point with * is interpolated, which is least sure for the lowest branches, and can make a real mode imaginary. On a superlattice under 10 Å across, a low mode with * can be off by half or more, as one was in our test of HfVGe.", "Wavevectors q are in the reciprocal axes of the conventional cell.", "The values leave out spin–orbit coupling.", "The remaining notes are on the crystal's structure and ground state.", "The magnetic orders were compared without spin–orbit coupling, which is strong on Pt, and can change which is lowest.", "r²SCAN+U can choose the wrong magnetic order, or give one to a crystal that really has none."], "caution": "Some of these results are doubtful; see the notes after them.", "structure": {"cell": {"a": 4.325, "b": 5.929, "c": 4.492, "beta": 90.73}, "sites": [["Ni", "2i", 0, 0.2457, 0], ["Mn", "1g", 0.5, 0, 0.5], ["Pt", "1h", 0.5, 0.5, 0.5], ["O", "2m", 0.2259, 0, 0.1678], ["O", "2n", 0.2233, 0.5, 0.1613], ["O", "4o", 0.2734, 0.2417, 0.665]], "relaxed_in": "r²SCAN+U (U = 2.4 eV on Ni and 1.7 eV on Mn)", "starting_structure": "a calculated one from the Alexandria database"}, "values": {"has_imaginary_modes": false, "highest_frequency_cm-1": 707, "optical_frequencies_at_gamma_cm-1": [152, 190, 202, 202, 242, 251, 266, 280, 283, 287, 297, 299, 323, 337, 348, 369, 378, 410, 450, 477, 525, 536, 549, 551, 560, 590, 594, 595, 616, 618, 642, 657, 693], "frequencies_at_zone_boundary_cm-1": {"q = (1/2, 0, 0)": [81, 98, 140, 161, 168, 200, 221, 228, 231, 243, 249, 260, 270, 277, 295, 307, 344, 349, 372, 379, 395, 455, 456, 492, 551, 562, 572, 575, 580, 582, 593, 594, 631, 660, 673, 705], "q = (0, 1/2, 0)": [85, 103, 112, 134, 161, 183, 229, 243, 246, 251, 278, 281, 294, 297, 305, 318, 319, 330, 358, 370, 455, 459, 517, 524, 534, 536, 541, 556, 598, 610, 610, 614, 615, 630, 641, 694], "q = (0, 0, 1/2)": [99, 105, 158, 174, 181, 188, 207, 215, 226, 245, 250, 257, 258, 295, 298, 325, 346, 346, 379, 380, 412, 446, 450, 488, 530, 564, 572, 577, 577, 580, 591, 609, 644, 656, 673, 707], "q = (1/2, 1/2, 0)": [102, 139, 147, 153, 183, 183, 212, 221, 221, 237, 246, 270, 276, 293, 304, 328, 332, 338, 340, 349, 430, 489, 496, 507, 529, 532, 554, 560, 587, 588, 604, 616, 622, 656, 670, 702], "q = (0, 1/2, 1/2)": [102, 141, 143, 151, 163, 185, 215, 227, 246, 251, 265, 282, 282, 286, 302, 310, 311, 336, 338, 349, 444, 480, 493, 518, 522, 525, 549, 558, 586, 587, 596, 625, 641, 661, 667, 702], "q = (1/2, 0, 1/2)": [105, 114, 121, 180, 180, 199, 215, 233, 238, 258, 261, 267, 269, 285, 294, 303, 324, 331, 368, 373, 416, 463, 468, 521, 528, 533, 552, 567, 590, 593, 594, 615, 620, 642, 656, 700], "q = (1/2, 1/2, 1/2)": [130, 130, 155, 175, 178, 224, 227, 234, 249, 254, 258, 260, 271, 284, 292, 299, 299, 334, 341, 354, 467, 482, 489, 526, 527, 537, 542, 550, 561, 594, 605, 618, 619, 633, 660, 702]}, "dispersion_cm-1": {"(ζ, 0, 0)": {"ζ = 0": [0, 0, 0, 152, 190, 202, 202, 242, 251, 266, 280, 283, 287, 297, 299, 323, 337, 348, 369, 378, 410, 450, 477, 525, 536, 549, 551, 560, 590, 594, 595, 616, 618, 642, 657, 693], "ζ = 1/4*": [47, 64, 98, 159, 186, 200, 208, 237, 238, 250, 267, 271, 275, 295, 316, 319, 324, 351, 367, 377, 429, 434, 468, 486, 546, 555, 561, 564, 583, 590, 605, 613, 635, 636, 666, 699], "ζ = 1/2": [81, 98, 140, 161, 168, 200, 221, 228, 231, 243, 249, 260, 270, 277, 295, 307, 344, 349, 372, 379, 395, 455, 456, 492, 551, 562, 572, 575, 580, 582, 593, 594, 631, 660, 673, 705]}, "(0, ζ, 0)": {"ζ = 0": [0, 0, 0, 152, 190, 202, 202, 242, 251, 266, 280, 283, 287, 297, 299, 323, 337, 348, 369, 378, 410, 450, 477, 525, 536, 549, 551, 560, 590, 594, 595, 616, 618, 642, 657, 693], "ζ = 1/4*": [42, 56, 96, 161, 174, 176, 219, 238, 254, 257, 270, 280, 294, 301, 307, 320, 335, 336, 362, 373, 424, 473, 497, 518, 527, 535, 555, 558, 590, 598, 610, 616, 628, 631, 646, 693], "ζ = 1/2": [85, 103, 112, 134, 161, 183, 229, 243, 246, 251, 278, 281, 294, 297, 305, 318, 319, 330, 358, 370, 455, 459, 517, 524, 534, 536, 541, 556, 598, 610, 610, 614, 615, 630, 641, 694]}, "(0, 0, ζ)": {"ζ = 0": [0, 0, 0, 152, 190, 202, 202, 242, 251, 266, 280, 283, 287, 297, 299, 323, 337, 348, 369, 378, 410, 450, 477, 525, 536, 549, 551, 560, 590, 594, 595, 616, 618, 642, 657, 693], "ζ = 1/4*": [63, 68, 105, 177, 189, 196, 202, 218, 248, 250, 258, 260, 290, 297, 316, 317, 330, 362, 363, 379, 427, 442, 465, 484, 542, 546, 560, 571, 583, 588, 603, 615, 633, 649, 660, 701], "ζ = 1/2": [99, 105, 158, 174, 181, 188, 207, 215, 226, 245, 250, 257, 258, 295, 298, 325, 346, 346, 379, 380, 412, 446, 450, 488, 530, 564, 572, 577, 577, 580, 591, 609, 644, 656, 673, 707]}}, "density_of_states": {"bin_width_cm-1": 40, "percent_of_modes": [0, 1, 4, 4, 7, 8, 10, 10, 9, 3, 2, 5, 5, 8, 10, 8, 5, 3]}, "mean_frequency_cm-1": 389, "mean_frequency_by_element_cm-1": {"Ni": 295, "Mn": 281, "Pt": 195, "O": 450}, "debye_temperature_of_the_mean_frequency_K": 746, "widest_gap_cm-1": 14, "branch_groups": [{"branches": 20, "range_cm-1": [0, 381], "kinetic_energy_percent": {"O": 47, "Ni": 26, "Pt": 14, "Mn": 13}}, {"branches": 16, "range_cm-1": [395, 707], "kinetic_energy_percent": {"O": 91}}], "zero_point_energy_meV_per_atom": 72.3, "vibrational_free_energy_meV_per_atom": {"50 K": 72, "100 K": 71, "200 K": 65, "298 K": 51, "600 K": -25, "1000 K": -180}, "vibrational_entropy_J_per_K_mol_atoms": {"50 K": 0.6, "100 K": 3.0, "200 K": 9.8, "298 K": 16.3, "600 K": 31.0, "1000 K": 43.1}, "isochoric_heat_capacity_J_per_K_mol_atoms": {"50 K": 1.6, "100 K": 6.0, "200 K": 13.9, "298 K": 18.4, "600 K": 22.9, "1000 K": 24.2}, "isochoric_specific_heat_at_298_K_J_per_g_K": 0.445, "mean_on_site_force_constant_N_per_m": {"Ni": 351, "Mn": 302, "Pt": 673, "O": 217}, "rms_displacement_along_one_axis_at_298_K_Å": {"Ni": 0.058, "Mn": 0.063, "Pt": 0.055, "O": 0.078}, "rms_displacement_along_one_axis_at_0_K_Å": {"Ni": 0.034, "Mn": 0.037, "Pt": 0.025, "O": 0.054}, "rms_displacement_by_axis_at_298_K_Å": {"Ni": {"a": 0.061, "b": 0.051, "c": 0.06}, "Mn": {"a": 0.065, "b": 0.054, "c": 0.069}, "Pt": {"a": 0.058, "b": 0.047, "c": 0.058}, "O": {"a": 0.085, "b": 0.065, "c": 0.082}}}, "ground_state": {"method": "r²SCAN+U", "program": "dft", "energy_above_hull_meV_per_atom": 123, "magnetic_order": "ferrimagnetic"}, "notes_on_the_results": {"notes": ["The zone's boundary is listed only where a wave doubles the cell. The softest mode there has 69% of its kinetic energy on Pt, 20% on O and 11% on Mn. Pt moves furthest.", "It's calculated as a metal, without LO–TO splitting, so if the real crystal has a gap, the top of each band of modes may be too low.", "The remaining notes are on the crystal's structure and ground state.", "The crystal comes out as a metal with its U, which suits insulators: a U favours moments, and an order of charges or orbitals that would open a gap can be missed."]}, "run_times": {"this_property": ["r²SCAN+U single point, 104 runs (spin-polarised): from 26 s (12 atoms, 576 k-points) to 2.3 min (24 atoms, 288 k-points) on 16 vCPUs (AMD EPYC), summing to 2.5 h.", "phonopy, phonon spectrum and thermal properties from given force constants (12 atoms): 2 s on 4 vCPUs (Intel Xeon).", "phonopy, phonon density of states from given force constants (12 atoms): 2 s on 4 vCPUs (Intel Xeon).", "phonopy, phonon dispersion from given force constants (12 atoms): 1 s on 4 vCPUs (Intel Xeon).", "Together these used 39 vCPU-hours."]}}